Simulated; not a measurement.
{"formula": "Ag5ZnIn", "space_group": "P4/mmm", "property": "relaxed structure and formation energy", "method": {"name": "r²SCAN", "program": "dft", "known_error": "On alloys and other crystals with few anions or none in our tests, it missed measured formation enthalpies by 0.05 eV per atom and volumes by 1.5% on average. Its competing phases and elements may have used any of our builds. Put on one zero, their energies agreed within 0.13 meV per atom in nine of ten, but about one magnetic run in fifty ended in another state."}, "notes": ["A learned potential took the relaxation's first steps, and DFT finished it. No distortion of lower symmetry was looked for, except any that an order of spins or orbitals brings, so the crystal may be unstable against one.", "The hull is built from a list of measured and predicted phases of these elements, in the same method. Most of those were relaxed by a learned potential and then loosely by DFT, which in a few left the potential's cell as it was.", "In our tests the cohesive energies of 22 transition metals missed by 0.4 eV per atom on average, and a compound carries its elements' errors in proportion.", "The states at the Fermi level are averaged over about 0.1 eV.", "A label such as Ag1 counts that element's sites, in the structure's order.", "The formation energy is relative to fcc Ag, hcp Zn and tetragonal In.", "Our list of phases has no other structure of this formula, so none was compared."], "values": {"formation_energy_eV_per_atom": 0.04, "energy_above_hull_meV_per_atom": 87, "cohesive_energy_eV_per_atom": 2.56, "band_gap_eV": 0.0, "states_at_fermi_level_per_eV_per_atom": 0.33, "unenhanced_sommerfeld_coefficient_mJ_per_K2_per_mol_of_atoms": 0.77, "density_g_per_cm3": 9.26, "volume_Å3_per_atom": 18.42, "magnetic_order": "none", "dimensions_of_bonding": 3, "is_polar": false, "nearest_neighbours_Å": {"Ag–Zn": 2.62, "Ag–Ag": 2.94, "Ag–In": 2.94}, "neighbours": {"Ag1": "8 Ag at 2.94 Å and 4 In at 3.02 Å [cuboctahedron]", "Ag2": "2 Zn at 2.62 Å (109° apart), 7 Ag (2 at 2.94 and 5 at 3.02 Å) and 2 In at 2.94 Å", "Zn": "8 Ag at 2.62 Å [cube]", "In": "12 Ag (8 at 2.94 and 4 at 3.02 Å) [cuboctahedron]"}, "lowest_mixture_of_other_formulas": [{"formula": "Ag3In", "space_group": "Pmmn", "share_of_atoms": 0.571, "formation_energy_eV_per_atom": -0.054, "structure_is_by_analogy": true}, {"formula": "Ag2Zn", "space_group": "P-62m", "share_of_atoms": 0.429, "formation_energy_eV_per_atom": -0.038, "structure_is_from": "Alexandria"}], "energy_above_that_mixture_meV_per_atom": 87}, "structure": {"cell": {"a": 4.274, "c": 7.059}, "sites": [["Ag", "1a", 0, 0, 0], ["Ag", "4i", 0, 0.5, 0.286], ["Zn", "1b", 0, 0, 0.5], ["In", "1c", 0.5, 0.5, 0]], "relaxed_in": "r²SCAN", "before_relaxation": {"source": "a calculated one from the Alexandria database", "space_group": "P4/mmm", "cell": {"a": 4.327, "c": 7.136}, "sites": [["Ag", "1a", 0, 0, 0], ["Ag", "4i", 0, 0.5, 0.2846], ["Zn", "1b", 0, 0, 0.5], ["In", "1c", 0.5, 0.5, 0]]}}, "notes_on_the_results": {"notes": ["No lower state came from starting with parallel spins."]}, "run_times": {"relaxation_and_ground_state": ["The learned potential PET-MAD, first guess at the structure, which DFT may not use (7 atoms): 12 s on 4 vCPUs (AMD EPYC).", "r²SCAN single point, 5 runs (7 atoms): from 5 s (294 k-points, light settings) to 10 s (64 k-points, spin-polarised) on 4 vCPUs, summing to 41 s.", "r²SCAN relaxation (7 atoms, 294 k-points, 5 steps): 14 s on 4 vCPUs (AMD EPYC).", "r²SCAN relaxation (7 atoms, 720 k-points, 6 steps): 8 s on 16 vCPUs (AMD EPYC).", "r²SCAN single point with band energies (7 atoms, 384 k-points, bands at 160 k-points): 10 s on 4 vCPUs (AMD EPYC).", "Together these used 7.3 vCPU-minutes."]}}